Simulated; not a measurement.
{"what": "Modifying a surface, as before an etch: O replaced by 2 Br, on bare amorphous HfO₂", "coverage": "1 exchange in the cell, which is 0.8 per nm²", "series": "The coverage changes, through 1, 3 and 6 in the cell.", "method": "Plane-wave PAW DFT in our DFT code, with a smooth cutoff centred on 570 eV, a Γ-centred 2×2 mesh, a dipole correction, and Gaussian smearing of 0.02 eV, extrapolated to zero. Slabs and gases were relaxed in r²SCAN+rVV10. RPBE, rev-vdW-DF2 and HSE06 are single points on the r²SCAN+rVV10 structures and lattice, and of those only rev-vdW-DF2 has dispersion. The cell keeps the untreated lattice, so a modified layer can be strained. Energies have no zero-point, thermal or spin–orbit terms, and none is a barrier. Each slab's energy had a search for lower electronic states, spin-polarised ones included (a lighter one in HSE06). Each gas is the lowest of a few shapes, in each functional's own lowest spin, which needn't be the measured ground state.", "starting_surface": "Hf₂₈H₆O₅₉, over 119.5 Å². The slab was cut from a glass that the learned potential PET-MAD-S 1.6 quenched from the melt, and that r²SCAN+rVV10 relaxed to zero stress. Its lower part is held, and carries three split water molecules. That potential placed the water, and annealed the slab, and r²SCAN+rVV10 then chose among several forms. This is one patch of 1.2 nm² of one glass, whose sites differ from each other and from other patches'.", "search": "Basin hopping with short anneals, on the learned potentials PET-MAD-XS and PET-MAD-S (1.6), which have no spin, tried 5,145 structures, with the added atoms on the surface, in its bonds and beneath it. The lowest structures with other added elements were also tried here, first on a learned potential. The surface's own atoms could move, but none was added or lost beyond the exchange, which fixes only the net composition. A structure didn't count if a molecule had come off, if two like added atoms had bonded, if one lay among the held atoms, or if it stood over 6 Å above the starting top. DFT calculated 16 of them and relaxed 9, with PET-MAD-S choosing the optimiser's steps. The lowest in this cell needn't be the real surface's form, nor one that it can reach.", "known_errors": "This surface's values haven't been checked against measurements. On elemental metals, r²SCAN+rVV10 overbound 14 measured adatoms by a mean 12% of their bonds (0.41 eV), and RPBE erred by 5%. Against nine measured enthalpies of reactions among main-group gases, the bare electronic energies were off by a mean 2% (0.16 eV) in r²SCAN+rVV10, 8% in RPBE, 5% in rev-vdW-DF2 and 2% in HSE06. Against four of tungsten's fluorides, which also lack spin–orbit coupling, r²SCAN+rVV10 overbound by a mean 7% (0.9 eV). Removal energies haven't been checked against measurements, and aren't etch rates. They can jump by several eV between coverages, with how well the hole heals. Of about 1,600 whose remaining atoms another calculation also reached, a fifth were over 10% lower with the rest in its lowest known form. RPBE's removal energies can be far below the others'. In one test each on Si, TiN and HfO₂, relaxing the slabs in RPBE at its own volume raised them by 1, 5 and 19% (up to 0.65 eV), which closed under a fifth of that difference. A second search, twice as hard and from another seed, ended over 0.05 eV a cell above or below the first in 3 of 78 plain overlayers, and in 33 of 76 rebuilt layers. Those 33 differed by a median 3% of the mean reaction energy (0.04 eV), and four by over 10%. On the same structures and one k-point, VASP differed from our DFT code by a mean 0.7% in both 173 reaction energies (0.01 eV) and 100 removal energies (0.03 eV).", "lowest_structure_in_r²SCAN+rVV10": "The added atoms lie on the surface, and break none of its back bonds. New bonds among the surface's own atoms: 1 Hf–O.", "reaction_energies_eV (negative is downhill)": [{"reaction": "O(surface) + 2 HBr(g) → 2 Br(surface) + H₂O(g)", "mean_from_the_starting_surface": {"r²SCAN+rVV10": -2.91, "RPBE": -1.75, "rev-vdW-DF2": -2.5, "HSE06": -2.54}, "methods_on_its_sign": "they agree"}, {"reaction": "O(surface) + Br₂(g) → 2 Br(surface) + 1/2 O₂(g)", "mean_from_the_starting_surface": {"r²SCAN+rVV10": -1.48, "RPBE": -0.34, "rev-vdW-DF2": -0.96, "HSE06": -1.01}, "methods_on_its_sign": "they agree"}], "the_modified_layer": {"about": "All in r²SCAN+rVV10, as means over each group. For the surface's own atoms, two numbers are the values before and after the modification. Bonds are judged by distance. A back bond joins two of the starting surface's atoms, other than H and terminal groups, and counts as broken once it's 25% longer or another atom has gone into it. ICOHP (more negative for a stronger covalent bond, and not a bond energy) and the bond order ICOBI come from our DFT code's own, still provisional projection, and compare only between bonds of the same elements. Bader's charges are left out where their basins are in doubt. Löwdin's depend on the projection, and show only trends.", "added_atoms": [{"atoms": "1 Br, bonded to 2 Hf", "height_over_those_Å": 1.95, "Bader_charge_e": -0.65, "Löwdin_charge_e": -0.26, "Br–Hf": {"length_Å": 2.748, "range_Å": [2.7, 2.8], "ICOHP_eV": -3.09, "ICOBI": 0.51}}, {"atoms": "1 Br, bonded to 1 Hf", "height_over_those_Å": 2.33, "Bader_charge_e": -0.63, "Löwdin_charge_e": -0.3, "Br–Hf": {"length_Å": 2.536, "ICOHP_eV": -4.95, "ICOBI": 0.92}}], "lowest_and_highest_added_atom_over_the_starting_top_Å": [0.26, 0.63], "mean_distance_to_the_nearest_like_added_atom_Å": {"Br": 3.8}, "the_surface's_atoms": [{"atoms": "3 Hf, bonded to 1 Br of the added atoms", "rise_Å": -0.06, "Bader_charge_e": [2.68, 2.66], "change_of_Löwdin_charge_e": -0.09, "back_bonds_an_atom": {"before": 5.7, "kept": 5.0, "lost_in_the_exchange": 0.7, "new": {"O": 0.3}}, "kept_back_bonds": {"to": "O", "length_Å": [2.149, 2.116], "ICOHP_eV": [-4.65, -4.79], "ICOBI": [0.593, 0.601]}}], "broken_back_bonds_in_the_cell": 0}, "levels_eV": {"about": "The edges are the highest filled and lowest empty levels on the mesh, from the vacuum over the top face. The whole slab's are often states of its untreated back, so the upper half's take only levels with a third or more of their weight above about the starting slab's middle, and can jump by 1 eV or more as a level crosses that share. They are a thin slab's, which may be surface states, and aren't the bulk's ionisation energy or electron affinity.", "edges": {"r²SCAN+rVV10": {"before": {"whole_slab": [-7.07, -2.8], "upper_half": [-7.07, -2.8]}, "after": {"whole_slab": [-7.29, -3.22], "upper_half": [-7.29, -3.22]}}, "HSE06": {"before": {"whole_slab": [-7.76, -2.43], "upper_half": [-7.76, -2.43]}, "after": {"whole_slab": [-7.8, -2.83], "upper_half": [-7.8, -2.83]}}}, "rise_of_the_vacuum_level_over_the_held_atoms'_potential": {"r²SCAN+rVV10": 0.52, "RPBE": 0.52, "rev-vdW-DF2": 0.46, "HSE06": 0.54}}, "other_structures": {"others_that_r²SCAN+rVV10_relaxed_to_within_0.01_to_0.2_eV_a_cell": 4, "some_with_other_sites_or_bonds (which needn't be the next lowest)": [{"r²SCAN+rVV10_energy_above_this_one_eV_a_cell": 0.01, "added_atoms": "2 Br bonded to 2 Hf. Broken bonds of the surface's own: 3. New ones: 3."}]}, "structure": {"about": "Relaxed in r²SCAN+rVV10, in Cartesian Å, and without its 59 deepest atoms.", "cell": [[11.045, 0.0, 0.0], [-0.301, 10.819, 0.0], [0.0, 0.0, 31.0]], "added": ["Br 3.12 6.81 13.77", "Br 2.99 10.59 13.40"], "others": ["O 4.48 3.08 13.08", "O 6.69 0.37 12.61", "O 6.29 5.84 12.34", "Hf 5.05 1.40 12.15", "O 1.01 4.92 11.81", "O 1.05 8.59 11.80", "Hf 5.07 4.39 11.74", "O 9.62 6.78 11.67", "Hf 2.12 6.77 11.44", "O 9.73 10.45 11.43", "Hf 7.69 10.77 11.27", "O 6.36 2.71 11.25", "Hf 7.62 6.56 11.18", "O 1.58 1.22 11.07", "Hf 1.96 3.24 11.01", "O 3.44 5.28 10.95", "O 7.96 8.67 10.94", "Hf 10.29 8.54 10.80", "Hf 2.27 10.06 10.75", "O 8.43 4.73 10.67", "O 4.44 0.21 10.61", "Hf 10.42 5.14 10.61", "O 3.88 2.83 10.59", "O 8.74 1.66 10.39", "O 3.09 8.13 10.25", "O -0.05 3.11 10.20", "Hf 10.75 1.04 10.02", "O 0.51 6.82 9.93", "O 0.47 9.91 9.72", "Hf 7.49 3.15 9.61", "O 5.79 4.46 9.61", "O 6.66 10.44 9.60", "O 6.78 6.91 9.41"]}, "second_code": {"method": "r²SCAN+rVV10 single points on the same structures, in our DFT code and in VASP (600 eV), in eV. Both use one k-point, so they compare the codes and aren't converged values.", "O(surface) + 2 HBr(g) → 2 Br(surface) + H₂O(g)": {"our DFT code": -2.91, "VASP": -2.91}}, "run_times": ["r²SCAN+rVV10 relaxation of the starting surface in our DFT code, with other functionals' single points (93 atoms): 1,091 s on 16 vCPUs (AMD EPYC).", "r²SCAN+rVV10 relaxations of a gas in our DFT code, with other functionals' single points, 4 runs (2 to 3 atoms): 143 to 800 s each on 8 vCPUs (AMD EPYC).", "relaxations with the treatment undone, on the learned potential PET-MAD-S (1.6): 156 s on 16 vCPUs (AMD EPYC).", "HSE06 single points in our DFT code, from r²SCAN+rVV10's states (93 atoms): 49 s on one H200.", "basin hopping on the learned potentials PET-MAD-XS and PET-MAD-S (1.6), 2 runs (94 atoms): 636 to 1,135 s each on 16 vCPUs (AMD EPYC).", "r²SCAN+rVV10 relaxations of a coverage's candidates in our DFT code, with other functionals' single points (94 atoms): 3,493 s on 16 vCPUs (Intel Xeon).", "relaxations with a learned potential, and not DFT (94 atoms): 1 s on one shared H100.", "a look for atoms to remove, on the learned potential PET-MAD-S (1.6): 1 s on 16 vCPUs (AMD EPYC 9755).", "HSE06 single points in our DFT code, from r²SCAN+rVV10's states (94 atoms): 1,825 s on 32 vCPUs (AMD EPYC).", "single point with r²SCAN+rVV10 in our DFT code, 2 runs (93 to 94 atoms): 83 to 166 s each on 16 vCPUs (AMD EPYC)."]}